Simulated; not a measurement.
{"material": "monolayer WSe₂ on Mo(100)", "family": "contacts to monolayer semiconductors", "design": {"channel": "WSe2", "contact": "Mo", "face": "(100)"}, "system": "monolayer WSe₂ on Mo(100)", "channel": "WSe₂", "contact": "Mo", "contact_structure": "bcc", "contact_face": "(100)", "method": "One unstrained sheet on a slab of the contact, relaxed in r²SCAN+rVV10 by our DFT code, with 0.1 eV of Gaussian smearing, from a structure that the learned potential PET-MAD had chosen and relaxed. The free sheet's HSE06 band edges, with spin–orbit shifts from r²SCAN in VASP, are placed by the electrostatic potential at the sheet's innermost atoms. The values are the cells' weighted mean.", "check_against_measurements": {"summary": "Against published spectra of 18 monolayers on clean conductors (such as those of Bruix et al.), hole barriers were 0.20 eV off (root mean square, and 0.64 at worst), and the change from one channel to another 0.13 eV off, while three monolayer transistors' electron barriers (Xing et al. and Liu et al.) were 0.16 to 0.63 eV under the calculated ones. The change from one contact to another is much less sure: in those spectra it was 0.23 eV off, no better than predicting no change (0.20), and in devices, mostly of thicker flakes that were calculated as one sheet, it was 0.34 eV off against 0.42, a gain that rests on one laboratory's series, with only 5 of 14 large calculated changes measured at half their size or more. One more measured contact gave no result, as its relaxation didn't settle. A later comparison, with one spectrum each of MoSSe, WSSe, PtTe₂, phosphorene, arsenene and PbI₂ (such as that of Sakano et al.), was worse: their hole barriers were 0.38 eV off (0.73 for phosphorene), and a change of channel 0.41 eV, against 0.73 for predicting none. Beyond those, only the dichalcogenides of Mo and W, PtSe₂, InSe and GaSe were compared. The other properties, the metallic compounds and most of the other contacts weren't.", "properties": {"electron barrier": {"bar": "missed, with an error of 0.23 eV in a change of contact in spectra, against 0.20 for predicting no change, though it met the bar in devices and, over all the spectra, for a change of channel", "least_change_taken_as_resolved": "0.45 eV"}, "hole barrier": {"bar": "missed, with an error of 0.23 eV in a change of contact in spectra, against 0.20 for predicting no change, though it met the bar in devices and, over all the spectra, for a change of channel", "least_change_taken_as_resolved": "0.45 eV"}}, "failed": {"a barrier's change between two contacts, against spectra": "an error in a change of 0.23 eV, against a bar of 0.40 and 0.20 for predicting no change, though it beat that against devices"}}, "limits": "This is an ideal, clean and static contact to an undoped sheet, unlike a metal that is evaporated straight onto one. The free sheet's edges are moved rigidly, which leaves out the contact's screening of the gap and the mixing of their states. Barriers read from transistors can be far lower. Only Fe, Co and Ni have spin, and no charge density wave is looked for. The sheet can shift one thin slab's work function by up to about 0.3 eV.", "caution": "Some of these results are doubtful; see the notes after them.", "definitions": "The electron barrier is the sheet's conduction edge less the Fermi level, and the hole barrier the Fermi level less its valence edge. The spacing is between the two facing planes of atoms. The work of separation parts the two without letting either relax.", "free_sheet": {"lattice_A": [3.299, 3.299], "ionisation_energy_eV": 5.229, "electron_affinity_eV": 3.48}, "values": {"electron_barrier_eV": 0.653, "hole_barrier_eV": 1.097, "work_function_of_slab_underside_eV": 3.918, "vacuum_level_change_on_adding_sheet_eV": 0.185, "rigid_work_of_separation_J_per_m2": 1.496, "spacing_between_outer_planes_A": 2.406}, "cells": [{"contact_thickness": "6 planes", "contact_strains": [0.0304, -0.0085], "area_A2": 141.36, "weight": 0.5, "values": {"electron_barrier_eV": 0.661, "hole_barrier_eV": 1.088, "work_function_of_slab_underside_eV": 3.884, "vacuum_level_change_on_adding_sheet_eV": 0.224, "rigid_work_of_separation_J_per_m2": 1.528, "spacing_between_outer_planes_A": 2.39}, "largest_force_eV_per_A": 0.04, "structure_from_learned_potential": {"cell_A": [[-4.948, -8.57, 0.0], [11.546, -8.57, 0.0], [0.0, 0.0, 27.385]], "symbols": ["W", "Se", "Se", "W", "Se", "Se", "W", "Se", "Se", "W", "Se", "Se", "W", "Se", "Se", "W", "Se", "Se", "W", "Se", "Se", "W", "Se", "Se", "W", "Se", "Se", "W", "Se", "Se", "W", "Se", "Se", "W", "Se", "Se", "W", "Se", "Se", "W", "Se", "Se", "W", "Se", "Se", "Mo", "Mo", "Mo", "Mo", "Mo", "Mo", "Mo", "Mo", "Mo", "Mo", "Mo", "Mo", "Mo", "Mo", "Mo", "Mo", "Mo", "Mo", "Mo", "Mo", "Mo", "Mo", "Mo", "Mo", "Mo", "Mo", "Mo", "Mo", "Mo", "Mo", "Mo", "Mo", "Mo", "Mo", "Mo", "Mo", "Mo", "Mo", "Mo", "Mo", "Mo", "Mo", "Mo", "Mo", "Mo", "Mo", "Mo", "Mo", "Mo", "Mo", "Mo", "Mo", "Mo", "Mo", "Mo", "Mo", "Mo", "Mo", "Mo", "Mo", "Mo", "Mo", "Mo", "Mo", "Mo", "Mo", "Mo", "Mo", "Mo", "Mo", "Mo", "Mo", "Mo", "Mo", "Mo", "Mo", "Mo", "Mo", "Mo", "Mo", "Mo", "Mo", "Mo", "Mo"], "positions_A": [[0.709, -20.731, 18.716], [0.685, -18.812, 20.383], [0.681, -18.834, 17.046], [-0.951, -17.834, 18.706], [-0.932, -15.92, 20.36], [-0.892, -15.952, 17.004], [-2.554, -14.962, 18.664], [-2.586, -13.062, 20.337], [-2.571, -13.035, 17.012], [5.685, -23.523, 18.642], [5.673, -21.665, 20.344], [5.643, -21.6, 16.927], [4.005, -20.747, 18.688], [3.994, -18.836, 20.361], [3.942, -18.836, 17.039], [2.327, -17.858, 18.716], [2.37, -15.958, 20.385], [2.39, -15.983, 17.016], [0.742, -15.006, 18.696], [0.707, -13.078, 20.356], [0.732, -13.073, 17.067], [-0.937, -12.085, 18.685], [-0.943, -10.189, 20.348], [-0.928, -10.199, 16.979], [7.297, -20.697, 18.668], [7.318, -18.799, 20.332], [7.264, -18.783, 16.98], [5.635, -17.876, 18.688], [5.686, -15.982, 20.365], [5.679, -15.989, 17.007], [4.027, -15.039, 18.71], [4.011, -13.117, 20.377], [4.006, -13.115, 17.074], [2.368, -12.112, 18.716], [2.343, -10.201, 20.376], [2.37, -10.235, 17.023], [0.717, -9.253, 18.675], [0.725, -7.335, 20.323], [0.76, -7.35, 16.989], [8.968, -17.836, 18.654], [9.001, -15.942, 20.322], [8.983, -15.913, 16.956], [7.325, -15.014, 18.685], [7.317, -13.127, 20.37], [7.284, -13.104, 17.022], [-1.733, -9.286, 14.589], [-1.309, -6.19, 14.666], [-0.521, -3.091, 14.579], [-0.047, 0.087, 14.575], [1.512, -9.885, 14.587], [1.868, -6.83, 14.631], [2.566, -3.762, 14.538], [4.014, -13.411, 14.538], [4.728, -10.39, 14.587], [5.058, -7.344, 14.586], [5.748, -4.32, 14.528], [7.177, -13.969, 14.574], [7.927, -10.905, 14.607], [8.258, -7.848, 14.578], [-3.087, -7.346, 13.176], [9.075, -12.858, 13.197], [9.69, -9.789, 13.175], [5.296, -15.297, 13.153], [0.093, -7.96, 13.191], [0.702, -4.91, 13.195], [1.313, -1.836, 13.159], [2.711, -11.626, 13.16], [3.29, -8.572, 13.177], [3.883, -5.522, 13.166], [-0.468, -11.021, 13.153], [5.9, -12.23, 13.174], [6.5, -9.18, 13.173], [7.067, -6.12, 13.152], [7.187, -14.08, 11.494], [7.776, -11.019, 11.494], [8.365, -7.958, 11.494], [4.006, -13.468, 11.494], [-1.178, -6.122, 11.494], [-0.589, -3.061, 11.494], [6.598, -17.141, 11.494], [1.414, -9.795, 11.494], [2.003, -6.734, 11.494], [2.592, -3.673, 11.494], [-1.767, -9.183, 11.494], [4.595, -10.407, 11.494], [5.184, -7.346, 11.494], [0.825, -12.856, 11.494], [5.891, -12.244, 10.017], [6.48, -9.183, 10.017], [7.069, -6.122, 10.017], [2.71, -11.631, 10.017], [9.072, -12.856, 10.017], [9.661, -9.795, 10.017], [5.302, -15.304, 10.017], [0.118, -7.958, 10.017], [0.707, -4.897, 10.017], [1.296, -1.836, 10.017], [-3.063, -7.346, 10.017], [3.299, -8.57, 10.017], [3.888, -5.51, 10.017], [-0.471, -11.019, 10.017], [4.595, -10.407, 8.329], [5.184, -7.346, 8.329], [5.773, -4.285, 8.329], [1.414, -9.795, 8.329], [7.776, -11.019, 8.329], [8.365, -7.958, 8.329], [4.006, -13.468, 8.329], [-1.178, -6.122, 8.329], [-0.589, -3.061, 8.329], [0.0, 0.0, 8.329], [7.187, -14.08, 8.329], [2.003, -6.734, 8.329], [2.592, -3.673, 8.329], [-1.767, -9.183, 8.329], [3.299, -8.57, 7.0], [3.888, -5.51, 7.0], [-0.471, -11.019, 7.0], [0.118, -7.958, 7.0], [6.48, -9.183, 7.0], [7.069, -6.122, 7.0], [2.71, -11.631, 7.0], [9.072, -12.856, 7.0], [9.661, -9.795, 7.0], [5.302, -15.304, 7.0], [5.891, -12.244, 7.0], [0.707, -4.897, 7.0], [1.296, -1.836, 7.0], [-3.063, -7.346, 7.0]]}, "structure_after_dft": {"cell_A": [[-4.948, -8.57, 0.0], [11.546, -8.57, 0.0], [0.0, 0.0, 27.385]], "symbols": ["W", "Se", "Se", "W", "Se", "Se", "W", "Se", "Se", "W", "Se", "Se", "W", "Se", "Se", "W", "Se", "Se", "W", "Se", "Se", "W", "Se", "Se", "W", "Se", "Se", "W", "Se", "Se", "W", "Se", "Se", "W", "Se", "Se", "W", "Se", "Se", "W", "Se", "Se", "W", "Se", "Se", "Mo", "Mo", "Mo", "Mo", "Mo", "Mo", "Mo", "Mo", "Mo", "Mo", "Mo", "Mo", "Mo", "Mo", "Mo", "Mo", "Mo", "Mo", "Mo", "Mo", "Mo", "Mo", "Mo", "Mo", "Mo", "Mo", "Mo", "Mo", "Mo", "Mo", "Mo", "Mo", "Mo", "Mo", "Mo", "Mo", "Mo", "Mo", "Mo", "Mo", "Mo", "Mo", "Mo", "Mo", "Mo", "Mo", "Mo", "Mo", "Mo", "Mo", "Mo", "Mo", "Mo", "Mo", "Mo", "Mo", "Mo", "Mo", "Mo", "Mo", "Mo", "Mo", "Mo", "Mo", "Mo", "Mo", "Mo", "Mo", "Mo", "Mo", "Mo", "Mo", "Mo", "Mo", "Mo", "Mo", "Mo", "Mo", "Mo", "Mo", "Mo", "Mo", "Mo", "Mo"], "positions_A": [[0.722, -20.725, 18.71], [0.7, -18.817, 20.374], [0.686, -18.839, 17.006], [-0.938, -17.841, 18.705], [-0.92, -15.91, 20.328], [-0.849, -15.965, 16.982], [-2.531, -14.963, 18.619], [-2.582, -13.051, 20.273], [-2.546, -13.02, 16.964], [5.712, -23.531, 18.59], [5.697, -21.661, 20.281], [5.639, -21.595, 16.878], [4.014, -20.744, 18.654], [4.021, -18.833, 20.313], [3.939, -18.834, 16.965], [2.332, -17.869, 18.699], [2.394, -15.964, 20.356], [2.415, -15.99, 16.994], [0.768, -14.998, 18.683], [0.715, -13.075, 20.339], [0.774, -13.067, 17.027], [-0.91, -12.08, 18.656], [-0.94, -10.179, 20.297], [-0.893, -10.199, 16.929], [7.3, -20.674, 18.607], [7.33, -18.786, 20.263], [7.271, -18.76, 16.853], [5.649, -17.87, 18.625], [5.715, -15.995, 20.318], [5.691, -15.976, 16.926], [4.056, -15.046, 18.69], [4.027, -13.127, 20.359], [4.031, -13.109, 17.042], [2.387, -12.11, 18.713], [2.349, -10.2, 20.363], [2.392, -10.239, 16.993], [0.737, -9.243, 18.654], [0.748, -7.322, 20.279], [0.789, -7.362, 16.924], [8.975, -17.827, 18.594], [9.032, -15.943, 20.266], [9.006, -15.915, 16.873], [7.349, -15.031, 18.645], [7.336, -13.14, 20.331], [7.286, -13.098, 16.986], [-1.718, -9.275, 14.595], [-1.333, -6.176, 14.655], [-0.523, -3.097, 14.564], [-0.012, 0.038, 14.585], [1.511, -9.868, 14.565], [1.87, -6.792, 14.599], [2.585, -3.746, 14.514], [4.008, -13.403, 14.529], [4.752, -10.399, 14.558], [5.017, -7.336, 14.559], [5.772, -4.332, 14.518], [7.152, -13.973, 14.55], [7.933, -10.93, 14.575], [8.253, -7.87, 14.562], [-3.11, -7.342, 13.177], [9.076, -12.851, 13.174], [9.693, -9.782, 13.17], [5.28, -15.285, 13.171], [0.089, -7.972, 13.182], [0.699, -4.914, 13.173], [1.316, -1.849, 13.165], [2.711, -11.62, 13.156], [3.286, -8.574, 13.166], [3.886, -5.519, 13.15], [-0.465, -11.029, 13.162], [5.904, -12.226, 13.159], [6.502, -9.168, 13.164], [7.066, -6.116, 13.153], [7.187, -14.08, 11.519], [7.776, -11.019, 11.519], [8.365, -7.958, 11.519], [4.006, -13.468, 11.519], [-1.178, -6.122, 11.519], [-0.589, -3.061, 11.519], [6.598, -17.141, 11.519], [1.414, -9.795, 11.519], [2.003, -6.734, 11.519], [2.592, -3.673, 11.519], [-1.767, -9.183, 11.519], [4.595, -10.407, 11.519], [5.184, -7.346, 11.519], [0.825, -12.856, 11.519], [5.891, -12.244, 10.044], [6.48, -9.183, 10.044], [7.069, -6.122, 10.044], [2.71, -11.631, 10.044], [9.072, -12.856, 10.044], [9.661, -9.795, 10.044], [5.302, -15.304, 10.044], [0.118, -7.958, 10.044], [0.707, -4.897, 10.044], [1.296, -1.836, 10.044], [-3.063, -7.346, 10.044], [3.299, -8.57, 10.044], [3.888, -5.51, 10.044], [-0.471, -11.019, 10.044], [4.595, -10.407, 8.388], [5.184, -7.346, 8.388], [5.773, -4.285, 8.388], [1.414, -9.795, 8.388], [7.776, -11.019, 8.388], [8.365, -7.958, 8.388], [4.006, -13.468, 8.388], [-1.178, -6.122, 8.388], [-0.589, -3.061, 8.388], [0.0, 0.0, 8.388], [7.187, -14.08, 8.388], [2.003, -6.734, 8.388], [2.592, -3.673, 8.388], [-1.767, -9.183, 8.388], [3.299, -8.57, 7.052], [3.888, -5.51, 7.052], [-0.471, -11.019, 7.052], [0.118, -7.958, 7.052], [6.48, -9.183, 7.052], [7.069, -6.122, 7.052], [2.71, -11.631, 7.052], [9.072, -12.856, 7.052], [9.661, -9.795, 7.052], [5.302, -15.304, 7.052], [5.891, -12.244, 7.052], [0.707, -4.897, 7.052], [1.296, -1.836, 7.052], [-3.063, -7.346, 7.052]]}}, {"contact_thickness": "7 planes", "contact_strains": [0.0304, -0.0085], "area_A2": 141.36, "weight": 0.5, "values": {"electron_barrier_eV": 0.644, "hole_barrier_eV": 1.105, "work_function_of_slab_underside_eV": 3.951, "vacuum_level_change_on_adding_sheet_eV": 0.145, "rigid_work_of_separation_J_per_m2": 1.464, "spacing_between_outer_planes_A": 2.422}, "largest_force_eV_per_A": 0.039, "structure_from_learned_potential": {"cell_A": [[-4.948, -8.57, 0.0], [11.546, -8.57, 0.0], [0.0, 0.0, 28.952]], "symbols": ["W", "Se", "Se", "W", "Se", "Se", "W", "Se", "Se", "W", "Se", "Se", "W", "Se", "Se", "W", "Se", "Se", "W", "Se", "Se", "W", "Se", "Se", "W", "Se", "Se", "W", "Se", "Se", "W", "Se", "Se", "W", "Se", "Se", "W", "Se", "Se", "W", "Se", "Se", "W", "Se", "Se", "Mo", "Mo", "Mo", "Mo", "Mo", "Mo", "Mo", "Mo", "Mo", "Mo", "Mo", "Mo", "Mo", "Mo", "Mo", "Mo", "Mo", "Mo", "Mo", "Mo", "Mo", "Mo", "Mo", "Mo", "Mo", "Mo", "Mo", "Mo", "Mo", "Mo", "Mo", "Mo", "Mo", "Mo", "Mo", "Mo", "Mo", "Mo", "Mo", "Mo", "Mo", "Mo", "Mo", "Mo", "Mo", "Mo", "Mo", "Mo", "Mo", "Mo", "Mo", "Mo", "Mo", "Mo", "Mo", "Mo", "Mo", "Mo", "Mo", "Mo", "Mo", "Mo", "Mo", "Mo", "Mo", "Mo", "Mo", "Mo", "Mo", "Mo", "Mo", "Mo", "Mo", "Mo", "Mo", "Mo", "Mo", "Mo", "Mo", "Mo", "Mo", "Mo", "Mo", "Mo", "Mo", "Mo", "Mo", "Mo", "Mo", "Mo", "Mo", "Mo", "Mo", "Mo", "Mo", "Mo", "Mo", "Mo"], "positions_A": [[-0.032, -19.166, 20.244], [-0.046, -17.304, 21.939], [-0.068, -17.248, 18.522], [-1.71, -16.39, 20.273], [-1.726, -14.474, 21.94], [-1.765, -14.484, 18.614], [-3.388, -13.503, 20.282], [-3.343, -11.606, 21.952], [-3.324, -11.629, 18.585], [4.876, -22.055, 20.272], [4.905, -20.147, 21.932], [4.93, -20.168, 18.578], [3.274, -19.183, 20.245], [3.246, -17.284, 21.928], [3.255, -17.254, 18.607], [1.581, -16.34, 20.268], [1.598, -14.441, 21.929], [1.563, -14.424, 18.581], [-0.073, -13.514, 20.275], [-0.034, -11.619, 21.946], [-0.026, -11.632, 18.582], [-1.685, -10.685, 20.285], [-1.704, -8.762, 21.944], [-1.711, -8.761, 18.643], [6.572, -19.228, 20.264], [6.544, -17.304, 21.93], [6.552, -17.292, 18.646], [4.892, -16.304, 20.27], [4.893, -14.413, 21.944], [4.895, -14.42, 18.572], [3.256, -13.479, 20.262], [3.281, -11.579, 21.921], [3.273, -11.558, 18.564], [1.611, -10.653, 20.281], [1.594, -8.763, 21.95], [1.574, -8.746, 18.59], [-0.06, -7.808, 20.28], [-0.083, -5.889, 21.947], [-0.086, -5.914, 18.608], [8.195, -16.333, 20.278], [8.18, -14.427, 21.948], [8.191, -14.456, 18.592], [6.545, -13.476, 20.262], [6.56, -11.559, 21.914], [6.583, -11.568, 18.583], [-1.754, -9.117, 16.115], [-1.04, -6.091, 16.165], [-0.716, -3.044, 16.153], [-0.019, -0.023, 16.104], [1.396, -9.68, 16.159], [2.162, -6.607, 16.192], [2.476, -3.554, 16.148], [4.058, -13.583, 16.169], [4.46, -10.486, 16.251], [5.241, -7.403, 16.148], [5.73, -4.208, 16.151], [7.297, -14.162, 16.164], [7.642, -11.111, 16.203], [8.338, -8.044, 16.115], [-3.06, -7.34, 14.721], [9.064, -12.856, 14.735], [9.649, -9.804, 14.724], [5.302, -15.305, 14.714], [0.131, -7.945, 14.743], [0.726, -4.895, 14.731], [1.288, -1.832, 14.707], [2.684, -11.631, 14.746], [3.3, -8.572, 14.766], [3.913, -5.502, 14.735], [-0.48, -11.011, 14.714], [5.864, -12.243, 14.756], [6.471, -9.198, 14.757], [7.081, -6.122, 14.72], [7.187, -14.08, 13.09], [7.776, -11.019, 13.09], [8.365, -7.958, 13.09], [4.006, -13.468, 13.09], [-1.178, -6.122, 13.09], [-0.589, -3.061, 13.09], [6.598, -17.141, 13.09], [1.414, -9.795, 13.09], [2.003, -6.734, 13.09], [2.592, -3.673, 13.09], [-1.767, -9.183, 13.09], [4.595, -10.407, 13.09], [5.184, -7.346, 13.09], [0.825, -12.856, 13.09], [5.891, -12.244, 11.546], [6.48, -9.183, 11.546], [7.069, -6.122, 11.546], [2.71, -11.631, 11.546], [9.072, -12.856, 11.546], [9.661, -9.795, 11.546], [5.302, -15.304, 11.546], [0.118, -7.958, 11.546], [0.707, -4.897, 11.546], [1.296, -1.836, 11.546], [-3.063, -7.346, 11.546], [3.299, -8.57, 11.546], [3.888, -5.51, 11.546], [-0.471, -11.019, 11.546], [4.595, -10.407, 9.99], [5.184, -7.346, 9.99], [5.773, -4.285, 9.99], [1.414, -9.795, 9.99], [7.776, -11.019, 9.99], [8.365, -7.958, 9.99], [4.006, -13.468, 9.99], [-1.178, -6.122, 9.99], [-0.589, -3.061, 9.99], [0.0, 0.0, 9.99], [7.187, -14.08, 9.99], [2.003, -6.734, 9.99], [2.592, -3.673, 9.99], [-1.767, -9.183, 9.99], [3.299, -8.57, 8.344], [3.888, -5.51, 8.344], [-0.471, -11.019, 8.344], [0.118, -7.958, 8.344], [6.48, -9.183, 8.344], [7.069, -6.122, 8.344], [2.71, -11.631, 8.344], [9.072, -12.856, 8.344], [9.661, -9.795, 8.344], [5.302, -15.304, 8.344], [5.891, -12.244, 8.344], [0.707, -4.897, 8.344], [1.296, -1.836, 8.344], [-3.063, -7.346, 8.344], [2.003, -6.734, 7.0], [2.592, -3.673, 7.0], [-1.767, -9.183, 7.0], [-1.178, -6.122, 7.0], [5.184, -7.346, 7.0], [0.825, -12.856, 7.0], [1.414, -9.795, 7.0], [7.776, -11.019, 7.0], [8.365, -7.958, 7.0], [4.006, -13.468, 7.0], [4.595, -10.407, 7.0], [-0.589, -3.061, 7.0], [6.598, -17.141, 7.0], [7.187, -14.08, 7.0]]}, "structure_after_dft": {"cell_A": [[-4.948, -8.57, 0.0], [11.546, -8.57, 0.0], [0.0, 0.0, 28.952]], "symbols": ["W", "Se", "Se", "W", "Se", "Se", "W", "Se", "Se", "W", "Se", "Se", "W", "Se", "Se", "W", "Se", "Se", "W", "Se", "Se", "W", "Se", "Se", "W", "Se", "Se", "W", "Se", "Se", "W", "Se", "Se", "W", "Se", "Se", "W", "Se", "Se", "W", "Se", "Se", "W", "Se", "Se", "Mo", "Mo", "Mo", "Mo", "Mo", "Mo", "Mo", "Mo", "Mo", "Mo", "Mo", "Mo", "Mo", "Mo", "Mo", "Mo", "Mo", "Mo", "Mo", "Mo", "Mo", "Mo", "Mo", "Mo", "Mo", "Mo", "Mo", "Mo", "Mo", "Mo", "Mo", "Mo", "Mo", "Mo", "Mo", "Mo", "Mo", "Mo", "Mo", "Mo", "Mo", "Mo", "Mo", "Mo", "Mo", "Mo", "Mo", "Mo", "Mo", "Mo", "Mo", "Mo", "Mo", "Mo", "Mo", "Mo", "Mo", "Mo", "Mo", "Mo", "Mo", "Mo", "Mo", "Mo", "Mo", "Mo", "Mo", "Mo", "Mo", "Mo", "Mo", "Mo", "Mo", "Mo", "Mo", "Mo", "Mo", "Mo", "Mo", "Mo", "Mo", "Mo", "Mo", "Mo", "Mo", "Mo", "Mo", "Mo", "Mo", "Mo", "Mo", "Mo", "Mo", "Mo", "Mo", "Mo", "Mo", "Mo"], "positions_A": [[-0.088, -19.216, 20.232], [-0.124, -17.347, 21.924], [-0.151, -17.287, 18.525], [-1.793, -16.425, 20.276], [-1.807, -14.52, 21.94], [-1.857, -14.53, 18.552], [-3.46, -13.554, 20.289], [-3.417, -11.647, 21.947], [-3.398, -11.681, 18.567], [4.792, -22.099, 20.297], [4.823, -20.169, 21.923], [4.87, -20.213, 18.59], [3.193, -19.207, 20.237], [3.173, -17.307, 21.906], [3.171, -17.266, 18.589], [1.494, -16.362, 20.265], [1.508, -14.466, 21.914], [1.452, -14.469, 18.522], [-0.182, -13.564, 20.263], [-0.118, -11.672, 21.938], [-0.11, -11.678, 18.55], [-1.76, -10.731, 20.278], [-1.787, -8.807, 21.943], [-1.774, -8.789, 18.636], [6.508, -19.253, 20.274], [6.461, -17.333, 21.929], [6.504, -17.323, 18.614], [4.829, -16.342, 20.257], [4.814, -14.438, 21.904], [4.824, -14.436, 18.552], [3.155, -13.52, 20.236], [3.216, -11.628, 21.905], [3.188, -11.6, 18.55], [1.53, -10.711, 20.282], [1.52, -8.814, 21.951], [1.497, -8.799, 18.593], [-0.128, -7.843, 20.304], [-0.158, -5.926, 21.959], [-0.165, -5.949, 18.613], [8.118, -16.362, 20.297], [8.087, -14.457, 21.952], [8.123, -14.485, 18.575], [6.481, -13.477, 20.25], [6.492, -11.582, 21.908], [6.513, -11.588, 18.52], [-1.8, -9.066, 16.101], [-0.925, -6.08, 16.145], [-0.871, -3.063, 16.148], [0.018, -0.079, 16.088], [1.494, -9.629, 16.133], [2.064, -6.678, 16.137], [2.655, -3.602, 16.138], [4.264, -13.542, 16.162], [4.352, -10.604, 16.233], [5.348, -7.159, 16.173], [5.511, -4.288, 16.175], [7.097, -14.094, 16.149], [7.895, -11.135, 16.181], [8.246, -8.034, 16.103], [-3.058, -7.341, 14.706], [9.053, -12.871, 14.68], [9.644, -9.79, 14.68], [5.316, -15.335, 14.68], [0.137, -7.94, 14.699], [0.745, -4.881, 14.697], [1.292, -1.83, 14.706], [2.672, -11.633, 14.705], [3.306, -8.564, 14.724], [3.892, -5.5, 14.678], [-0.492, -10.98, 14.693], [5.891, -12.25, 14.688], [6.47, -9.188, 14.728], [7.107, -6.117, 14.693], [7.187, -14.08, 13.108], [7.776, -11.019, 13.108], [8.365, -7.958, 13.108], [4.006, -13.468, 13.108], [-1.178, -6.122, 13.108], [-0.589, -3.061, 13.108], [6.598, -17.141, 13.108], [1.414, -9.795, 13.108], [2.003, -6.734, 13.108], [2.592, -3.673, 13.108], [-1.767, -9.183, 13.108], [4.595, -10.407, 13.108], [5.184, -7.346, 13.108], [0.825, -12.856, 13.108], [5.891, -12.244, 11.56], [6.48, -9.183, 11.56], [7.069, -6.122, 11.56], [2.71, -11.631, 11.56], [9.072, -12.856, 11.56], [9.661, -9.795, 11.56], [5.302, -15.304, 11.56], [0.118, -7.958, 11.56], [0.707, -4.897, 11.56], [1.296, -1.836, 11.56], [-3.063, -7.346, 11.56], [3.299, -8.57, 11.56], [3.888, -5.51, 11.56], [-0.471, -11.019, 11.56], [4.595, -10.407, 10.005], [5.184, -7.346, 10.005], [5.773, -4.285, 10.005], [1.414, -9.795, 10.005], [7.776, -11.019, 10.005], [8.365, -7.958, 10.005], [4.006, -13.468, 10.005], [-1.178, -6.122, 10.005], [-0.589, -3.061, 10.005], [0.0, 0.0, 10.005], [7.187, -14.08, 10.005], [2.003, -6.734, 10.005], [2.592, -3.673, 10.005], [-1.767, -9.183, 10.005], [3.299, -8.57, 8.404], [3.888, -5.51, 8.404], [-0.471, -11.019, 8.404], [0.118, -7.958, 8.404], [6.48, -9.183, 8.404], [7.069, -6.122, 8.404], [2.71, -11.631, 8.404], [9.072, -12.856, 8.404], [9.661, -9.795, 8.404], [5.302, -15.304, 8.404], [5.891, -12.244, 8.404], [0.707, -4.897, 8.404], [1.296, -1.836, 8.404], [-3.063, -7.346, 8.404], [2.003, -6.734, 7.047], [2.592, -3.673, 7.047], [-1.767, -9.183, 7.047], [-1.178, -6.122, 7.047], [5.184, -7.346, 7.047], [0.825, -12.856, 7.047], [1.414, -9.795, 7.047], [7.776, -11.019, 7.047], [8.365, -7.958, 7.047], [4.006, -13.468, 7.047], [4.595, -10.407, 7.047], [-0.589, -3.061, 7.047], [6.598, -17.141, 7.047], [7.187, -14.08, 7.047]]}}], "notes_on_the_results": {"notes": ["the sheet is chemically bound, by over 1 J/m², so mixed states may lie in its gap, and the barriers only say where the free sheet's edges would lie"]}, "run_times": ["starting structure from the learned potential PET-MAD, 2 runs (129 to 143 atoms): 89 to 132 s each on 16 vCPUs (AMD EPYC).", "r²SCAN+rVV10 relaxation in our DFT code, 2 runs (129 to 143 atoms): 646 to 1,980 s each on 60 vCPUs (AMD EPYC).", "r²SCAN+rVV10 single point in our DFT code, 2 runs (129 to 143 atoms): 248 to 286 s each on 60 vCPUs (AMD EPYC).", "r²SCAN+rVV10 single points on the whole and its two parts in our DFT code, 2 runs (129 to 143 atoms): 280 to 370 s each on 60 vCPUs (AMD EPYC)."]}